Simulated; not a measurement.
{"formula": "Sr2InSn4", "space_group": "P2_1/m", "property": "plasma frequency and Fermi velocity", "method": {"name": "r²SCAN", "program": "The DFT code and BoltzTraP2 26.3.1", "known_error": "In our tests on 28 metals, its plasma frequencies missed the measured ones by 13% in the median and were mostly too high, most of all in the magnets Fe and FeSn, at 1.7 and 2.6 times the measured."}, "notes": ["BoltzTraP2 interpolated the bands from 2751 irreducible k-points. The sums over the Fermi surface are at 300 K, without spin–orbit coupling. The plasma frequency is Drude's, unscreened. All electrons are taken to have one mean free path λ, which isn't calculated. Correlations that make electrons heavier are left out.", "The remaining notes are on the crystal's structure and ground state.", "r²SCAN puts grey tin, the reference for Sn, about 0.1 eV per atom too far below white tin, the metal (against the real difference in Mehl et al., arXiv:2010.07168). So a metal's formation energy can be about 0.1 eV too high for each Sn atom, as our fit to measured intermetallics also finds, with a wide scatter. That changes its energy above the hull only where elemental Sn is a competing phase."], "values": {"plasma_frequency_eV": 3.07, "rms_fermi_velocity_1e5_m_per_s": 5.48, "resistivity_times_mean_free_path_1e-16_ohm_m2": 31.3, "lowest_plasma_frequency_eV": 1.99, "highest_plasma_frequency_eV": 3.5, "resistivity_times_mean_free_path_along_best_axis_1e-16_ohm_m2": 24.9, "resistivity_times_mean_free_path_along_worst_axis_1e-16_ohm_m2": 60.5}, "structure": {"cell": {"a": 6.249, "b": 6.772, "c": 10.512, "beta": 103.22}, "sites": [["Sr", "2e", 0.1132, 0.25, 0.4124], ["Sr", "2e", 0.704, 0.25, 0.992], ["In", "2e", 0.1245, 0.25, 0.8217], ["Sn", "2e", 0.2415, 0.25, 0.1155], ["Sn", "2e", 0.7182, 0.25, 0.6068], ["Sn", "4f", 0.4086, 0.5188, 0.7022]], "relaxed_in": "r²SCAN", "starting_structure": "a calculated one from the Alexandria database"}, "ground_state": {"method": "r²SCAN", "program": "dft", "energy_above_hull_meV_per_atom": 83, "magnetic_order": "none"}, "notes_on_the_results": {"notes": ["The plasma frequency is 3.50 eV at 9° from the normal to the ab plane, 3.47 along b and 1.99 at 9° from a, with a root mean square of 3.07. On their own k-mesh, these sums have 0.37 states per eV and atom at the Fermi level.", "The resistivity times λ is 24.9 × 10⁻¹⁶ Ω m² at 7° from the normal to the ab plane, 25.6 along b and 60.5 at 7° from a, with a harmonic mean of 31.3."]}, "run_times": {"this_property": ["r²SCAN single point with band energies, 10 runs (14 atoms, 112 k-points): from 15 s (bands at 63 k-points) to 98 s (bands at 1,376 k-points) on 16 vCPUs, summing to 7.8 min.", "BoltzTraP2, band interpolation and Boltzmann transport, 5 runs (14 atoms, 6 bands): from 2 s (63 irreducible k-points) to 40 s (2,751 irreducible k-points) on 4 vCPUs (AMD EPYC), summing to 57 s.", "Together these used 2.2 vCPU-hours."]}}